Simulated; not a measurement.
{"formula": "MgCo2Ga3", "space_group": "Cmcm", "property": "Bader charges", "method": {"name": "r²SCAN, with Bader's analysis of the density", "program": "our DFT code", "known_error": "In our tests on over 100 crystals, our DFT code's and VASP's mean charges of an element differed by 0.01 e in the median, and by about 0.3 e at most, in perchlorates, where our DFT code's match a calculation with all the electrons."}, "notes": ["Sites are numbered by element in the order of the structure's list, and are given only where an element's atoms differ by 0.05 e or more.", "A Bader charge is not an oxidation state: in a salt it's usually smaller, and in an alloy it also counts how the atoms share the space.", "Our own script averages the atoms' charges, and gives any maximum of the density on a bond between two like atoms of a non-metal or metalloid to those atoms.", "Electrons between the atoms, as in an electride, count as an atom's unless the density has a maximum there.", "The remaining notes are on the crystal's structure and ground state.", "r²SCAN puts the magnetic metals Cr, Fe and Co too low in energy beside many of their compounds, so one that has been made can seem unstable, most of all where that element is among its competing phases.", "r²SCAN can give a metal moments that are too large, or that the real one lacks, and can choose the wrong order."], "structure": {"cell": {"a": 8.635, "b": 8.044, "c": 5.291}, "sites": [["Mg", "4c", 0, 0.0549, 0.25], ["Co", "8e", 0.2668, 0, 0], ["Ga", "4c", 0, 0.4907, 0.25], ["Ga", "8g", 0.2218, 0.7561, 0.25]], "relaxed_in": "r²SCAN", "starting_structure": "a guess, made by putting other elements into another crystal's structure, and relaxing or resizing it with learned potentials"}, "values": {"mean_charges_e": {"Mg": 1.51, "Co": -0.83, "Ga": 0.05}, "charges_of_unlike_sites_e": {"Ga1": 0.18, "Ga2": -0.01}, "mean_basin_volumes_Å3": {"Mg": 7.0, "Co": 16.7, "Ga": 17.1}}, "ground_state": {"method": "r²SCAN", "program": "our DFT code", "energy_above_hull_meV_per_atom": 42, "magnetic_order": "antiferromagnetic"}, "run_times": {"this_property": ["Our DFT code, r²SCAN single point with Bader charges (12 atoms, 500 k-points, spin-polarised): 95 s on 16 vCPUs (AMD EPYC)."]}}